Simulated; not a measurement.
{"formula": "Ba6Bi3O", "space_group": "Cmc2_1", "property": "surface energy and work function", "of": {"face": "(0 1 0)", "termination": "2 Ba, with Ba at 0.52 Å and 2 Bi at 1.48 Å beneath it as cut"}, "method": {"name": "r²SCAN+rVV10 on a slab", "program": "dft", "known_error": "In our r²SCAN tests on four faces of Fe and Ni, work functions were 0.25 to 1.0 eV too low, and Fe's mean surface energy matched measurement; other magnets' are untested."}, "notes": ["The slab was started in the crystal's magnetic order, and no other was tried at the face.", "The surface stress is rough: in our test on one face of a metal, it went from 0.8 to 1.9 N/m with the mesh and the thickness.", "The cut breaks 11.1 Ba–Bi (3.57 to 3.77 Å) and 7.4 Ba–Ba (4.05 to 4.36 Å) bonds per nm², for the two new faces together.", "The slab is bare and stoichiometric. A learned potential (PET-OMat) chose its cut and starting positions, from which r²SCAN+rVV10 relaxed it. A reconstruction may have been missed, and no other thickness was tried.", "The values leave out spin–orbit coupling.", "The remaining notes are on the crystal's structure and ground state.", "r²SCAN+rVV10 can give a metal moments that are too large, or that the real one lacks, and can choose the wrong order."], "caution": "The crystal's structure or ground state is in some doubt; see the notes after the results.", "structure": {"cell": {"a": 13.512, "b": 16.732, "c": 8.026}, "sites": [["Ba", "4a", 0, 0.0478, 0], ["Ba", "4a", 0, 0.2126, 0.4359], ["Ba", "8b", 0.1459, 0.2569, 0.9859], ["Ba", "8b", 0.1534, 0.4836, 0.4377], ["Bi", "4a", 0, 0.3767, 0.7173], ["Bi", "8b", 0.1783, 0.105, 0.6691], ["O", "4a", 0, 0.1859, 0.1195]], "relaxed_in": "r²SCAN+rVV10", "starting_structure": "a calculated one from the Alexandria database", "slab": {"atoms": 40, "thickness_A": 16.7, "surface_cell": {"a": 8.03, "b": 13.51, "gamma": 90.0}}}, "values": {"surface_energy_J_per_m2": 0.59, "work_function_eV": 2.08, "tensile_surface_stress_averaged_over_directions_N_per_m": 0.1, "outer_atoms_move_out_from_slab_middle_A": {"Ba": 0.09}}, "ground_state": {"method": "r²SCAN+rVV10", "program": "dft", "energy_above_hull_meV_per_atom": 120, "magnetic_order": "ferromagnetic", "kind_of_order_is_decided_in_this_method": false}, "notes_on_the_results": {"notes": ["Another cut of this face gives 0.63 J/m².", "The remaining notes are on the crystal's structure and ground state.", "The magnetic order is undecided, since a rougher run with opposed spins, which are slight within the atomic spheres, ended near or below parallel spins and wasn't followed up."]}, "run_times": {"this_property": ["The learned potential PET-OMat, first guess at the structure, which DFT may not use (20 atoms): 10 s on 4 vCPUs (AMD EPYC).", "The learned potential PET-OMat, screening and relaxations of candidate slabs, 3 runs (at most 96 atoms): from 32 s (1 face) to 4.7 min (13 faces) on 16 vCPUs, summing to 6.9 min.", "r²SCAN+rVV10 relaxation in a fixed cell, 2 runs (60 atoms, 8 k-points, spin-polarised, cell with vacuum, 6 steps): 10 to 16 min each on 32 vCPUs (AMD EPYC).", "r²SCAN+rVV10 relaxation in a fixed cell, 6 runs (spin-polarised, cell with vacuum): from 1.9 min (20 atoms, 20 k-points, 5 steps) to 3.7 min (40 atoms, 15 k-points, 6 steps) on 16 vCPUs (AMD EPYC), summing to 17 min.", "r²SCAN+rVV10 single point, 3 runs (60 atoms, 18 k-points, spin-polarised, cell with vacuum): 7.5 to 11 min each on 32 vCPUs (AMD EPYC), summing to 29 min.", "r²SCAN+rVV10 single point, 7 runs (spin-polarised): from 94 s (20 atoms, 42 k-points, cell with vacuum) to 5.7 min (20 atoms, 270 k-points) on 16 vCPUs (AMD EPYC), summing to 23 min.", "Together these used 42 vCPU-hours.", "These runs were for 6 cuts of its faces together."]}}